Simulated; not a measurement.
{"formula": "BaMoO4", "space_group": "I4_1/amd", "property": "dielectric response", "method": {"name": "r²SCAN perturbation theory, at 0 K", "program": "dft", "known_error": "In our tests against measurements, in r²SCAN, electronic permittivities under 5, in transition metals' compounds, were typically 10% off (4 crystals), and static ones under 20 were 4% off (85, mostly measured at room temperature)."}, "notes": ["The indices and the reflectance, at normal incidence, hold well below the gap and above the vibrations, and the polarisability is by Clausius and Mossotti's relation. A single permittivity is a mean over directions, and the single index and the reflectance follow from the mean electronic permittivity. The principal indices are listed lowest first, and the birefringence is their spread.", "Tensors have x along a and y in the plane of a and b, and a Born tensor is that of the atom at its site's listed position, with a row for each direction of the field.", "The listed frequencies are harmonic, at Γ and transverse, with each degenerate set given once. Stability away from Γ wasn't calculated.", "The remaining notes are on the crystal's structure and ground state.", "In a wide-gap oxide of Ti, V, Nb, Ta, Mo or W, the gap in r²SCAN is typically 0 to 15% below the measured edge of absorption, by our tests."], "caution": "The crystal's structure or ground state is in some doubt; see the notes after the results.", "values": {"static_permittivity": 7.15, "electronic_permittivity": 2.99, "ionic_permittivity": 4.15, "refractive_index": 1.73, "principal_refractive_indices": [1.691, 1.691, 1.805], "birefringence": 0.114, "reflectance_below_the_gap": 0.071, "electronic_polarisability_Å3_per_formula_unit": 10.9, "static_permittivity_tensor": [[6.49, 0, 0], [0, 6.49, 0], [0, 0, 8.45]], "electronic_permittivity_tensor": [[2.86, 0, 0], [0, 2.86, 0], [0, 0, 3.26]], "born_charges_e": [{"site": "Ba", "mean": 2.97, "tensor": [[2.77, 0, 0], [0, 2.77, 0], [0, 0, 3.39]]}, {"site": "Mo", "mean": 3.64, "tensor": [[3.37, 0, 0], [0, 3.37, 0], [0, 0, 4.16]]}, {"site": "O", "mean": -1.65, "tensor": [[-0.65, 0, 0], [0, -2.42, -1.02], [0, -1.09, -1.89]]}], "infrared_active_frequencies_cm-1": [111, 149, 176, 290, 350, 825, 835], "permittivity_that_each_adds": [1.62, 1.42, 0.31, 0.1, 0.07, 0.4, 0.24], "other_optical_frequencies_cm-1": [56, 66, 80, 103, 111, 140, 154, 277, 315, 329, 331, 366, 381, 822, 835, 921, 924], "highest_polar_longitudinal_frequency_cm-1": 926}, "measured": ["Measured on BaMoO4 (I41/a): highest zone-centre phonon 892 cm⁻¹ (spontaneous Raman).", "Measured on BaMoO4 (I41/a): static permittivity 9.3 (ceramic, microwave frequency).", "Measured on BaMoO4 (I41/a): static permittivity 9.84 (microwave dielectric measurement)."], "structure": {"origin_choice": 2, "cell": {"a": 8.018, "c": 7.14}, "sites": [["Ba", "4a", 0, 0.75, 0.125], ["Mo", "4b", 0, 0.25, 0.375], ["O", "16h", 0, 0.076, 0.2227]], "relaxed_in": "r²SCAN", "starting_structure": "a calculated one from the Open Quantum Materials Database"}, "ground_state": {"method": "r²SCAN", "program": "dft", "energy_above_hull_meV_per_atom": 35, "magnetic_order": "none"}, "notes_on_the_results": {"notes": ["Of the 4.15 that the ions add to the mean permittivity, 1.62 comes from the vibration at 111 cm⁻¹ (kinetic energy 46% Ba, 27% Mo and 26% O), 1.42 from that at 149 cm⁻¹ (53% Ba, 27% O and 20% Mo) and 0.40 from that at 825 cm⁻¹ (80% O and 20% Mo). The polar vibrations' mean frequency, weighted by what each adds and taken over inverse squares, is 141 cm⁻¹.", "The lowest optical vibration's kinetic energy is 100% O, and the highest one's 100% O.", "The structure's symmetry forbids piezoelectricity.", "The remaining notes are on the crystal's structure and ground state.", "The crystal lies 35 meV per atom above another structure of this formula, a measured one (COD 2300459) in space group I4_1/a."]}, "run_times": {"this_property": ["r²SCAN DFPT Γ-point phonons, permittivity and Born charges with their ground state (12 atoms, 45 k-points, further k-points of its own for the field's response): 12 s on 16 vCPUs (AMD EPYC)."]}}